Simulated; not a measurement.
{"formula": "Ag5Au6Ga", "space_group": "Cmmm", "property": "plasma frequency and Fermi velocity", "method": {"name": "r²SCAN", "program": "The DFT code and BoltzTraP2 26.3.1", "known_error": "In our tests on 28 metals, its plasma frequencies missed the measured ones by 13% in the median and were mostly too high, most of all in the magnets Fe and FeSn, at 1.7 and 2.6 times the measured."}, "notes": ["BoltzTraP2 interpolated the bands from 3088 irreducible k-points. The sums over the Fermi surface are at 300 K, without spin–orbit coupling. The plasma frequency is Drude's, unscreened. All electrons are taken to have one mean free path λ, which isn't calculated. Correlations that make electrons heavier are left out."], "values": {"plasma_frequency_eV": 6.87, "rms_fermi_velocity_1e5_m_per_s": 10.5, "resistivity_times_mean_free_path_1e-16_ohm_m2": 11.5, "lowest_plasma_frequency_eV": 6.71, "highest_plasma_frequency_eV": 7.06, "resistivity_times_mean_free_path_along_best_axis_1e-16_ohm_m2": 10.7, "resistivity_times_mean_free_path_along_worst_axis_1e-16_ohm_m2": 12.0}, "structure": {"cell": {"a": 4.09, "b": 12.338, "c": 8.205}, "sites": [["Ag", "2a", 0, 0, 0], ["Ag", "4i", 0, 0.334, 0], ["Ag", "4j", 0, 0.3334, 0.5], ["Au", "4l", 0, 0.5, 0.2573], ["Au", "8n", 0, 0.1657, 0.252], ["Ga", "2d", 0, 0, 0.5]], "relaxed_in": "r²SCAN", "starting_structure": "a calculated one from the Alexandria database"}, "ground_state": {"method": "r²SCAN", "program": "dft", "energy_above_hull_meV_per_atom": 27, "magnetic_order": "none"}, "notes_on_the_results": {"notes": ["The plasma frequency is 7.06 eV along a, 6.82 along b and 6.71 along c, with a root mean square of 6.87. On their own k-mesh, these sums have 0.28 states per eV and atom at the Fermi level.", "The resistivity times λ is 10.7 × 10⁻¹⁶ Ω m² along a, 11.8 along b and 12.0 along c, with a harmonic mean of 11.5.", "The remaining notes are on the crystal's structure and ground state.", "The crystal's relaxation began in space group P2/m with 12 atoms in the primitive cell, and ended within 0.03 Å of the higher symmetry of space group Cmmm."]}, "run_times": {"this_property": ["r²SCAN single point with band energies, 14 runs (12 atoms, 240 k-points): from 12 s (bands at 81 k-points) to 44 s (bands at 618 k-points) on 16 vCPUs, summing to 6.5 min.", "BoltzTraP2, band interpolation and Boltzmann transport, 5 runs (12 atoms, 7 bands): from 10 s (172 irreducible k-points) to 69 s (3,088 irreducible k-points) on 4 vCPUs, summing to 2.1 min.", "Together these used 1.9 vCPU-hours."]}}